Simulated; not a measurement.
{"formula": "AgNiF5", "space_group": "C2/c", "property": "electronic permittivity and Born charges", "method": {"name": "HSE06 perturbation theory, with the ions held, on the structure from r²SCAN+U (U = 2.4 eV on Ni), in its magnetic order", "program": "dft", "known_error": "In our tests of HSE06 on 15 magnetic insulators, beside four in which it gave no value or didn't finish, the electronic permittivity was typically 6% from the measured one, and no crystal's mean error was much over 10%, except in two compounds of Eu, whose values were 20 and 51% too high."}, "notes": ["The indices and the reflectance, at normal incidence, hold well below the gap and above the vibrations, and the polarisability is by Clausius and Mossotti's relation. A single permittivity is a mean over directions, and the single index and the reflectance follow from the mean electronic permittivity. The principal indices are listed lowest first, and the birefringence is their spread.", "Tensors have x along a and y in the plane of a and b, and a Born tensor is that of the atom at its site's listed position, with a row for each direction of the field. An element's sites are numbered in the structure's order.", "The structure's stability wasn't tested in HSE06.", "The remaining notes are on the crystal's structure and ground state.", "A non-collinear magnetic order, of which none was calculated, may be lower.", "In our tests on five chlorides and bromides, the gap in r²SCAN with a U was up to 1.5 eV too narrow. We have tested no fluoride, whose gap may be several eV too narrow.", "r²SCAN+U can choose the wrong magnetic order, or give one to a crystal that really has none."], "caution": "Some of these results are doubtful; see the notes after them.", "structure": {"cell": {"a": 7.083, "b": 7.5, "c": 7.498, "beta": 112.05}, "sites": [["Ag", "4a", 0, 0, 0], ["Ni", "4b", 0, 0.5, 0], ["F", "4e", 0, 0.4412, 0.25], ["F", "8f", 0.0374, 0.2483, 0.9493], ["F", "8f", 0.1996, 0.0503, 0.3827]], "relaxed_in": "r²SCAN+U (U = 2.4 eV on Ni)", "starting_structure": "a calculated one, made by putting other elements into a structure from the Materials Project or the Crystallography Open Database and relaxing it with the learned potential PET-OMat"}, "values": {"electronic_permittivity": 4.32, "refractive_index": 2.08, "principal_refractive_indices": [1.54, 2.071, 2.509], "birefringence": 0.969, "reflectance_below_the_gap": 0.123, "electronic_polarisability_Å3_per_formula_unit": 11.6, "electronic_permittivity_tensor": [[4.15, 0, -0.5], [0, 6.29, 0], [-0.5, 0, 2.51]], "born_charges_e": [{"site": "Ag", "mean": 2.56, "tensor": [[2.67, -0.18, -0.98], [0.56, 3.09, -0.35], [-0.51, -0.06, 1.93]]}, {"site": "Ni", "mean": 2.17, "tensor": [[2.23, 0.31, 0.12], [-0.24, 2.08, 0.33], [-0.27, -0.26, 2.18]]}, {"site": "F1", "mean": -1.14, "tensor": [[-0.93, 0, 0.31], [0, -0.85, 0], [0.4, 0, -1.65]]}, {"site": "F2", "mean": -0.89, "tensor": [[-0.41, -0.14, -0.02], [-0.28, -1.85, 0.05], [0.02, 0.1, -0.42]]}, {"site": "F3", "mean": -0.9, "tensor": [[-1.58, -0.13, 0.3], [-0.11, -0.32, 0.08], [0.17, 0.06, -0.81]]}]}, "ground_state": {"method": "r²SCAN+U", "program": "dft", "energy_above_hull_meV_per_atom": 19, "magnetic_order": "antiferromagnetic"}, "notes_on_the_results": {"notes": ["Where the gap without exact exchange is narrow or closed, as it is here, HSE06's electronic permittivity can be far off."]}, "run_times": {"this_property": ["HSE06 single point (28 atoms, 3×3×3 k-mesh, spin-polarised): 51 s on 16 vCPUs (AMD EPYC).", "HSE06 DFPT permittivity and Born charges with their ground state (28 atoms, 3×3×3 k-mesh, further k-points of its own for the field's response, spin-polarised): 33 min on 32 vCPUs (AMD EPYC).", "Together these used 18 vCPU-hours."]}}